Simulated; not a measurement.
{"formula": "Sc10Sb3Te3", "space_group": "P-62m", "property": "phonon-limited electrical resistivity", "method": {"name": "An attempt at harmonic phonons and their coupling to the electrons by linear response in r²SCAN, without spin–orbit coupling, and then at the Boltzmann equation, whose result our own script scales to the converged plasma energy", "program": "dft", "known_error": "In our tests it gave 0.35 to 1.6 times the measured resistivities of 37 compounds, and typically 0.85 times."}, "notes": ["Spin fluctuations are left out, and if they are strong here they would add to the resistivity.", "The remaining notes are on the crystal's structure and ground state.", "r²SCAN can give a metal moments that are too large, or that the real one lacks, and can choose the wrong order."], "caution": "Some of these results are doubtful; see the notes after them.", "structure": {"cell": {"a": 8.495, "c": 5.839}, "sites": [["Sc", "3f", 0.2522, 0, 0], ["Sc", "3g", 0.7471, 0, 0.5], ["Sc", "4h", "1/3", "2/3", 0.2513], ["Sb", "3f", 0.6163, 0, 0], ["Te", "3g", 0.3823, 0, 0.5]], "relaxed_in": "r²SCAN", "starting_structure": "a calculated one from the Alexandria database"}, "values": {"resistivity_300K_microohm_cm": null}, "ground_state": {"method": "r²SCAN", "program": "dft", "energy_above_hull_meV_per_atom": 64, "magnetic_order": "antiferromagnetic"}, "notes_on_the_results": {"notes": ["No value is given. The ground state has moments, which a run in PBEsol didn't keep, and this calculation is of the crystal without them.", "The run's numbers follow all the same. They may be far off.", "The DFT code relaxed the crystal again in r²SCAN, where its volume is 0.1% smaller. Linear response gave its harmonic phonons and their coupling to the electrons, on a mesh that stands for a supercell 12 Å wide. The electrons' smearing of 0.4 eV, with which the phonons were calculated, can hide a weak charge-density wave. For the sums over the Fermi surface, the phonons and their coupling were interpolated onto a much denser mesh.", "By the Boltzmann equation, phonons give a perfect crystal 61.3 μΩ cm at 300 K, as the inverse of its mean conductivity. It is 82.6 in the plane of a and b, and 40.5 along c.", "Carriers, in r²SCAN: a plasma energy of 2.53 eV, 0.68 states per eV per atom at the Fermi level, and a root mean square speed of 0.29 × 10⁶ m/s. The plasma energy is a root mean square over directions. It is 2.16 in the plane of a and b, and 3.15 along c.", "Scattering: λ = 0.34, and λ_tr = 0.36 with each collision counted by how much it turns the current. Half of λ_tr comes from phonons under 18.0 meV. The lifetime, by Drude's formula, is 12.4 fs.", "In μΩ cm, the resistivity is 1207 λ_tr over the square of the plasma energy in eV, times 0.95 for how fully 300 K excites the phonons, and times 0.94 for the rest: the current favours the states that scatter least, and the bands change within kT of the Fermi level. With only the temperature and the phonons' excitation changed, as in Ziman's formula, it rises by 0.364% per K at 300 K, and falls to 9.21 μΩ cm at 77 K, where that formula errs high. Half of the resistivity at 77 K comes from phonons under 14.7 meV.", "The mean free path, weighted by the current, is 4.40 nm. A square wire 8 nm wide along c, the best of three directions at right angles, would have 52.2 μΩ cm, if its walls scatter every electron diffusely. Wires in other directions may differ: in our two tests on cubic metals, they gave up to 7% more in NiAl, and about twice as much in ReO₃.", "By Drude's formula, the resistivity is scaled from the plasma energy on the Fermi surface's mesh to the converged one. The mean free path isn't scaled, and its change with the mesh isn't given. With an eighth of the points on the mesh for the Fermi surface, the resistivity comes out 2% lower, and changes by up to 2% along single directions, and the wire's differs by 2%. The full mesh's density of states is within 3% of the converged one. The phonons' own mesh wasn't refined."]}, "run_times": {"this_property": ["r²SCAN single point, 2 runs (16 atoms): 21 s (36 k-points) and 77 s (324 k-points) on 4 vCPUs (Intel Xeon).", "r²SCAN relaxation (16 atoms, 175 k-points, 5 steps): 27 s on 16 vCPUs (Intel Xeon).", "r²SCAN DFPT electron–phonon coupling with its ground state, Boltzmann resistivity and Eliashberg equations (16 atoms, 6×6×6 k-mesh, 2×2×2 q-mesh, 14×14×14 fine k- and q-mesh): 24 min on 60 vCPUs (Intel Xeon).", "Together these used 24 vCPU-hours."]}}